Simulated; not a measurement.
{"formula": "CrS6F2", "space_group": "C2/m", "property": "Bader charges", "method": {"name": "r²SCAN+rVV10, with Bader's analysis of the density", "program": "our DFT code", "known_error": "In our tests on over 100 crystals, our DFT code's and VASP's mean charges of an element differed by 0.01 e in the median, and by about 0.3 e at most, in perchlorates, where our DFT code's match a calculation with all the electrons."}, "notes": ["Sites are numbered by element in the order of the structure's list, and are given only where an element's atoms differ by 0.05 e or more.", "A Bader charge is not an oxidation state: in a salt it's usually smaller, and in an alloy it also counts how the atoms share the space.", "Our own script averages the atoms' charges, and gives any maximum of the density on a bond between two like atoms of a non-metal or metalloid to those atoms.", "The remaining notes are on the crystal's structure and ground state.", "Without a U, the gap in r²SCAN+rVV10 of a compound with moments on an open d shell can be several times too narrow.", "r²SCAN+rVV10 can choose the wrong magnetic order, or give one to a crystal that really has none."], "structure": {"cell": {"a": 9.183, "b": 10.55, "c": 3.444, "beta": 87.29}, "sites": [["Cr", "2a", 0, 0, 0], ["S", "4i", 0.2965, 0, 0.8929], ["S", "8j", 0.1022, 0.3439, 0.8658], ["F", "4h", 0, 0.1114, 0.5]], "relaxed_in": "r²SCAN+rVV10", "starting_structure": "a calculated one from the Alexandria database"}, "values": {"mean_charges_e": {"Cr": 1.56, "S": 0.0, "F": -0.78}, "charges_of_unlike_sites_e": {"S1": -0.1, "S2": 0.05}, "mean_basin_volumes_Å3": {"Cr": 11.8, "S": 21.0, "F": 14.5}}, "ground_state": {"method": "r²SCAN+rVV10", "program": "our DFT code", "energy_above_hull_meV_per_atom": 314, "magnetic_order": "antiferromagnetic"}, "run_times": {"this_property": ["Our DFT code, r²SCAN+rVV10 single point with Bader charges (18 atoms, 120 k-points, spin-polarised): 25 s on 16 vCPUs (AMD EPYC)."]}}